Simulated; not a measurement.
{"formula": "CoRhAs2", "space_group": "P2_1/m", "property": "band gap", "method": {"name": "HSE06, without phonons or spin–orbit coupling", "program": "dft", "known_error": "In our tests HSE06 closed several narrow gaps, of up to 0.3 eV, and an optical one of 0.75 eV. A zero can also be false where the real crystal has a lower symmetry."}, "notes": ["The run keeps the crystal's symmetry, so it could miss a gap that needs orbitals or charges to order.", "The remaining notes are on the crystal's structure and ground state.", "r²SCAN puts the magnetic metals Cr, Fe and Co too low in energy beside many of their compounds, so one that has been made can seem unstable, most of all where that element is among its competing phases.", "r²SCAN can give a metal moments that are too large, or that the real one lacks, and can choose the wrong order."], "caution": "Some of these results are doubtful; see the notes after them.", "values": {"band_gap_eV": 0.0, "sizes_of_the_largest_moments_within_atomic_spheres_μB": {"Co": 1.32}}, "structure": {"cell": {"a": 5.424, "b": 3.546, "c": 6.025, "beta": 90.1}, "sites": [["Co", "2e", 0.0002, 0.25, 0.2989], ["Rh", "2e", 0.4975, 0.25, 0.2042], ["As", "2e", 0.1828, 0.25, 0.9119], ["As", "2e", 0.718, 0.25, 0.5824]], "relaxed_in": "r²SCAN", "starting_structure": "a calculated one from the Open Quantum Materials Database"}, "ground_state": {"method": "r²SCAN", "program": "dft", "energy_above_hull_meV_per_atom": 69, "band_gap_eV": 0.0, "magnetic_order": "ferromagnetic"}, "notes_on_the_results": {"notes": ["Neither spin has a gap at the Fermi level in HSE06.", "HSE06's run for the gap ends with other moments than the ground state's: the net moment per formula unit goes from 0.71 to 1.02 μB."]}, "run_times": {"this_property": ["HSE06 single point with band energies (8 atoms, 144 k-points, bands at 14 k-points, spin-polarised): 63 s on 16 vCPUs (AMD EPYC).", "HSE06 single point (8 atoms, 144 k-points, spin-polarised): 53 s on 16 vCPUs (AMD EPYC).", "Together these used 31 vCPU-minutes."]}}